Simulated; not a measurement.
{"material": "monolayer SnSe₂ on Rh(111)", "family": "contacts to monolayer semiconductors", "design": {"channel": "SnSe2", "contact": "Rh", "face": null}, "system": "monolayer SnSe₂ on Rh(111)", "channel": "SnSe₂", "contact": "Rh", "contact_structure": "fcc", "contact_face": "(111)", "method": "One unstrained sheet on a slab of the contact, relaxed in r²SCAN+rVV10 by our DFT code, with 0.1 eV of Gaussian smearing, from a structure that the learned potential PET-MAD had chosen and relaxed. The free sheet's HSE06 band edges, with spin–orbit shifts from r²SCAN in VASP, are placed by the electrostatic potential at the sheet's innermost atoms. The values are the cells' weighted mean.", "check_against_measurements": {"summary": "Against published spectra of 18 monolayers on clean conductors (such as those of Bruix et al.), hole barriers were 0.20 eV off (root mean square, and 0.64 at worst), and the change from one channel to another 0.13 eV off, while three monolayer transistors' electron barriers (Xing et al. and Liu et al.) were 0.16 to 0.63 eV under the calculated ones. The change from one contact to another is much less sure: in those spectra it was 0.23 eV off, no better than predicting no change (0.20), and in devices, mostly of thicker flakes that were calculated as one sheet, it was 0.34 eV off against 0.42, a gain that rests on one laboratory's series, with only 5 of 14 large calculated changes measured at half their size or more. One more measured contact gave no result, as its relaxation didn't settle. A later comparison, with one spectrum each of MoSSe, WSSe, PtTe₂, phosphorene, arsenene and PbI₂ (such as that of Sakano et al.), was worse: their hole barriers were 0.38 eV off (0.73 for phosphorene), and a change of channel 0.41 eV, against 0.73 for predicting none. Beyond those, only the dichalcogenides of Mo and W, PtSe₂, InSe and GaSe were compared. The other properties, the metallic compounds and most of the other contacts weren't.", "properties": {"electron barrier": {"bar": "missed, with an error of 0.23 eV in a change of contact in spectra, against 0.20 for predicting no change, though it met the bar in devices and, over all the spectra, for a change of channel", "least_change_taken_as_resolved": "0.45 eV"}, "hole barrier": {"bar": "missed, with an error of 0.23 eV in a change of contact in spectra, against 0.20 for predicting no change, though it met the bar in devices and, over all the spectra, for a change of channel", "least_change_taken_as_resolved": "0.45 eV"}}, "failed": {"a barrier's change between two contacts, against spectra": "an error in a change of 0.23 eV, against a bar of 0.40 and 0.20 for predicting no change, though it beat that against devices"}}, "limits": "This is an ideal, clean and static contact to an undoped sheet, unlike a metal that is evaporated straight onto one. The free sheet's edges are moved rigidly, which leaves out the contact's screening of the gap and the mixing of their states. Barriers read from transistors can be far lower. Only pure Fe, Co and Ni have spin, and no charge density wave is looked for, though a contact's free top layer can relax into one. The sheet can shift one thin slab's work function by up to about 0.3 eV.", "caution": "Some of these results are doubtful; see the notes after them.", "definitions": "The electron barrier is the sheet's conduction edge less the Fermi level, and the hole barrier the Fermi level less its valence edge. The spacing is between the two facing planes of atoms. The work of separation parts the two without letting either relax.", "free_sheet": {"structure": "1T", "lattice_A": [3.816, 3.816], "ionisation_energy_eV": 6.482, "electron_affinity_eV": 5.047}, "values": {"electron_barrier_eV": 0.079, "hole_barrier_eV": 1.356, "work_function_of_slab_underside_eV": 5.263, "vacuum_level_change_on_adding_sheet_eV": -0.16, "rigid_work_of_separation_J_per_m2": 5.02, "spacing_between_outer_planes_A": 1.872}, "cells": [{"contact_thickness": "4 planes", "contact_strains": [-0.0193, -0.0193], "area_A2": 113.51, "weight": 0.5, "values": {"electron_barrier_eV": 0.08, "hole_barrier_eV": 1.355, "work_function_of_slab_underside_eV": 5.244, "vacuum_level_change_on_adding_sheet_eV": -0.142, "rigid_work_of_separation_J_per_m2": 5.086, "spacing_between_outer_planes_A": 1.87}, "largest_force_eV_per_A": 0.04, "structure_from_learned_potential": {"cell_A": [[11.449, 0.0, 0.0], [-5.724, 9.915, 0.0], [0.0, 0.0, 26.784]], "symbols": ["Sn", "Se", "Se", "Sn", "Se", "Se", "Sn", "Se", "Se", "Sn", "Se", "Se", "Sn", "Se", "Se", "Sn", "Se", "Se", "Sn", "Se", "Se", "Sn", "Se", "Se", "Sn", "Se", "Se", "Rh", "Rh", "Rh", "Rh", "Rh", "Rh", "Rh", "Rh", "Rh", "Rh", "Rh", "Rh", "Rh", "Rh", "Rh", "Rh", "Rh", "Rh", "Rh", "Rh", "Rh", "Rh", "Rh", "Rh", "Rh", "Rh", "Rh", "Rh", "Rh", "Rh", "Rh", "Rh", "Rh", "Rh", "Rh", "Rh", "Rh", "Rh", "Rh", "Rh", "Rh", "Rh", "Rh", "Rh", "Rh", "Rh", "Rh", "Rh", "Rh", "Rh", "Rh", "Rh", "Rh", "Rh", "Rh", "Rh", "Rh", "Rh", "Rh", "Rh", "Rh", "Rh", "Rh", "Rh", "Rh", "Rh", "Rh", "Rh", "Rh", "Rh", "Rh", "Rh", "Rh", "Rh", "Rh", "Rh"], "positions_A": [[2.728, 7.369, 18.078], [2.711, 9.564, 19.637], [4.805, 8.537, 15.586], [0.8, 10.652, 18.087], [0.722, 12.814, 19.687], [2.556, 11.898, 15.585], [-1.124, 13.957, 18.08], [-1.059, 16.201, 19.589], [0.727, 15.515, 15.667], [6.62, 7.438, 18.186], [6.511, 9.668, 19.674], [8.855, 8.313, 15.667], [4.6, 10.682, 18.08], [4.574, 12.9, 19.596], [6.457, 11.613, 15.519], [2.599, 14.011, 18.19], [2.713, 16.177, 19.784], [4.28, 14.787, 15.665], [10.366, 7.241, 18.182], [10.335, 9.511, 19.586], [12.224, 8.276, 15.591], [8.431, 10.693, 18.075], [8.434, 12.871, 19.66], [10.521, 11.783, 15.517], [6.547, 13.962, 18.083], [6.62, 16.14, 19.681], [8.34, 15.218, 15.518], [-3.352, 8.845, 13.502], [-3.013, 6.262, 14.496], [-0.928, 7.874, 13.917], [1.216, 9.401, 13.547], [-0.607, 5.266, 13.499], [1.525, 6.779, 13.891], [3.6, 8.358, 13.548], [-0.296, 2.634, 13.555], [1.798, 4.167, 13.58], [3.931, 5.727, 13.547], [6.0, 7.264, 13.912], [-0.005, 0.022, 13.888], [2.118, 1.564, 13.576], [4.212, 3.143, 13.582], [6.367, 4.677, 13.501], [4.496, 0.516, 13.552], [6.611, 2.076, 13.883], [8.784, 3.654, 13.906], [9.038, 1.028, 13.548], [1.506, 0.174, 11.374], [-3.917, 7.48, 11.374], [-1.808, 9.045, 11.374], [6.026, 0.696, 11.374], [-1.506, 6.436, 11.374], [0.603, 8.001, 11.374], [2.712, 9.567, 11.374], [-1.205, 3.827, 11.374], [0.904, 5.392, 11.374], [3.013, 6.958, 11.374], [5.122, 8.523, 11.374], [10.545, 1.218, 11.374], [1.205, 2.783, 11.374], [3.314, 4.349, 11.374], [5.423, 5.914, 11.374], [3.615, 1.739, 11.374], [5.724, 3.305, 11.374], [7.833, 4.87, 11.374], [8.134, 2.261, 11.374], [0.603, 1.392, 9.18], [-4.82, 8.697, 9.18], [3.013, 0.348, 9.18], [5.122, 1.913, 9.18], [-2.41, 7.654, 9.18], [-0.301, 9.219, 9.18], [7.532, 0.87, 9.18], [-2.109, 5.044, 9.18], [0.0, 6.61, 9.18], [2.109, 8.175, 9.18], [4.218, 9.741, 9.18], [9.641, 2.435, 9.18], [0.301, 4.001, 9.18], [2.41, 5.566, 9.18], [4.519, 7.132, 9.18], [2.712, 2.957, 9.18], [4.82, 4.522, 9.18], [6.929, 6.088, 9.18], [7.231, 3.479, 9.18], [-0.301, 2.609, 7.0], [0.0, 0.0, 7.0], [2.109, 1.566, 7.0], [4.218, 3.131, 7.0], [-3.314, 8.871, 7.0], [4.519, 0.522, 7.0], [6.628, 2.087, 7.0], [-3.013, 6.262, 7.0], [-0.904, 7.827, 7.0], [1.205, 9.393, 7.0], [9.038, 1.044, 7.0], [8.737, 3.653, 7.0], [-0.603, 5.218, 7.0], [1.506, 6.784, 7.0], [3.615, 8.349, 7.0], [1.808, 4.175, 7.0], [3.917, 5.74, 7.0], [6.026, 7.306, 7.0], [6.327, 4.696, 7.0]]}, "structure_after_dft": {"cell_A": [[11.449, 0.0, 0.0], [-5.724, 9.915, 0.0], [0.0, 0.0, 26.784]], "symbols": ["Sn", "Se", "Se", "Sn", "Se", "Se", "Sn", "Se", "Se", "Sn", "Se", "Se", "Sn", "Se", "Se", "Sn", "Se", "Se", "Sn", "Se", "Se", "Sn", "Se", "Se", "Sn", "Se", "Se", "Rh", "Rh", "Rh", "Rh", "Rh", "Rh", "Rh", "Rh", "Rh", "Rh", "Rh", "Rh", "Rh", "Rh", "Rh", "Rh", "Rh", "Rh", "Rh", "Rh", "Rh", "Rh", "Rh", "Rh", "Rh", "Rh", "Rh", "Rh", "Rh", "Rh", "Rh", "Rh", "Rh", "Rh", "Rh", "Rh", "Rh", "Rh", "Rh", "Rh", "Rh", "Rh", "Rh", "Rh", "Rh", "Rh", "Rh", "Rh", "Rh", "Rh", "Rh", "Rh", "Rh", "Rh", "Rh", "Rh", "Rh", "Rh", "Rh", "Rh", "Rh", "Rh", "Rh", "Rh", "Rh", "Rh", "Rh", "Rh", "Rh", "Rh", "Rh", "Rh", "Rh", "Rh", "Rh", "Rh"], "positions_A": [[2.749, 7.41, 18.271], [2.712, 9.567, 19.898], [4.823, 8.562, 15.507], [0.825, 10.616, 18.273], [0.712, 12.806, 19.843], [2.526, 11.898, 15.506], [-1.113, 13.96, 18.212], [-1.029, 16.193, 19.742], [0.698, 15.575, 15.6], [6.63, 7.47, 18.297], [6.517, 9.68, 19.838], [8.92, 8.306, 15.6], [4.562, 10.679, 18.271], [4.57, 12.93, 19.744], [6.45, 11.582, 15.446], [2.569, 14.01, 18.3], [2.712, 16.178, 19.903], [4.24, 14.734, 15.599], [10.384, 7.224, 18.297], [10.32, 9.495, 19.743], [12.235, 8.242, 15.507], [8.431, 10.685, 18.21], [8.436, 12.873, 19.793], [10.546, 11.796, 15.446], [6.545, 13.972, 18.21], [6.631, 16.131, 19.838], [8.313, 15.237, 15.446], [-3.337, 8.855, 13.467], [-3.013, 6.262, 14.448], [-0.912, 7.871, 13.824], [1.232, 9.396, 13.493], [-0.604, 5.248, 13.467], [1.52, 6.766, 13.782], [3.6, 8.371, 13.493], [-0.285, 2.645, 13.519], [1.813, 4.162, 13.535], [3.94, 5.709, 13.518], [5.992, 7.277, 13.822], [0.01, 0.02, 13.782], [2.117, 1.577, 13.534], [4.204, 3.133, 13.536], [6.353, 4.684, 13.467], [4.481, 0.518, 13.519], [6.606, 2.085, 13.781], [8.779, 3.638, 13.822], [9.028, 1.019, 13.493], [1.506, 0.174, 11.344], [-3.917, 7.48, 11.344], [-1.808, 9.045, 11.344], [6.026, 0.696, 11.344], [-1.506, 6.436, 11.344], [0.603, 8.001, 11.344], [2.712, 9.567, 11.344], [-1.205, 3.827, 11.344], [0.904, 5.392, 11.344], [3.013, 6.958, 11.344], [5.122, 8.523, 11.344], [10.545, 1.218, 11.344], [1.205, 2.783, 11.344], [3.314, 4.349, 11.344], [5.423, 5.914, 11.344], [3.615, 1.739, 11.344], [5.724, 3.305, 11.344], [7.833, 4.87, 11.344], [8.134, 2.261, 11.344], [0.603, 1.392, 9.159], [-4.82, 8.697, 9.159], [3.013, 0.348, 9.159], [5.122, 1.913, 9.159], [-2.41, 7.654, 9.159], [-0.301, 9.219, 9.159], [7.532, 0.87, 9.159], [-2.109, 5.044, 9.159], [0.0, 6.61, 9.159], [2.109, 8.175, 9.159], [4.218, 9.741, 9.159], [9.641, 2.435, 9.159], [0.301, 4.001, 9.159], [2.41, 5.566, 9.159], [4.519, 7.132, 9.159], [2.712, 2.957, 9.159], [4.82, 4.522, 9.159], [6.929, 6.088, 9.159], [7.231, 3.479, 9.159], [-0.301, 2.609, 6.987], [0.0, 0.0, 6.987], [2.109, 1.566, 6.987], [4.218, 3.131, 6.987], [-3.314, 8.871, 6.987], [4.519, 0.522, 6.987], [6.628, 2.087, 6.987], [-3.013, 6.262, 6.987], [-0.904, 7.827, 6.987], [1.205, 9.393, 6.987], [9.038, 1.044, 6.987], [8.737, 3.653, 6.987], [-0.603, 5.218, 6.987], [1.506, 6.784, 6.987], [3.615, 8.349, 6.987], [1.808, 4.175, 6.987], [3.917, 5.74, 6.987], [6.026, 7.306, 6.987], [6.327, 4.696, 6.987]]}}, {"contact_thickness": "5 planes", "contact_strains": [-0.0193, -0.0193], "area_A2": 113.51, "weight": 0.5, "values": {"electron_barrier_eV": 0.078, "hole_barrier_eV": 1.357, "work_function_of_slab_underside_eV": 5.282, "vacuum_level_change_on_adding_sheet_eV": -0.178, "rigid_work_of_separation_J_per_m2": 4.953, "spacing_between_outer_planes_A": 1.874}, "largest_force_eV_per_A": 0.037, "structure_from_learned_potential": {"cell_A": [[11.449, 0.0, 0.0], [-5.724, 9.915, 0.0], [0.0, 0.0, 29.007]], "symbols": ["Sn", "Se", "Se", "Sn", "Se", "Se", "Sn", "Se", "Se", "Sn", "Se", "Se", "Sn", "Se", "Se", "Sn", "Se", "Se", "Sn", "Se", "Se", "Sn", "Se", "Se", "Sn", "Se", "Se", "Rh", "Rh", "Rh", "Rh", "Rh", "Rh", "Rh", "Rh", "Rh", "Rh", "Rh", "Rh", "Rh", "Rh", "Rh", "Rh", "Rh", "Rh", "Rh", "Rh", "Rh", "Rh", "Rh", "Rh", "Rh", "Rh", "Rh", "Rh", "Rh", "Rh", "Rh", "Rh", "Rh", "Rh", "Rh", "Rh", "Rh", "Rh", "Rh", "Rh", "Rh", "Rh", "Rh", "Rh", "Rh", "Rh", "Rh", "Rh", "Rh", "Rh", "Rh", "Rh", "Rh", "Rh", "Rh", "Rh", "Rh", "Rh", "Rh", "Rh", "Rh", "Rh", "Rh", "Rh", "Rh", "Rh", "Rh", "Rh", "Rh", "Rh", "Rh", "Rh", "Rh", "Rh", "Rh", "Rh", "Rh", "Rh", "Rh", "Rh", "Rh", "Rh", "Rh", "Rh", "Rh", "Rh", "Rh", "Rh", "Rh", "Rh", "Rh", "Rh", "Rh", "Rh", "Rh"], "positions_A": [[2.73, 7.363, 20.319], [2.71, 9.562, 21.872], [4.803, 8.536, 17.81], [0.802, 10.652, 20.319], [0.728, 12.81, 21.926], [2.56, 11.896, 17.812], [-1.13, 13.954, 20.336], [-1.054, 16.203, 21.834], [0.724, 15.513, 17.892], [6.619, 7.437, 20.415], [6.513, 9.661, 21.912], [8.852, 8.315, 17.894], [4.602, 10.677, 20.317], [4.57, 12.898, 21.828], [6.454, 11.61, 17.743], [2.596, 14.008, 20.417], [2.715, 16.176, 22.007], [4.282, 14.788, 17.891], [10.37, 7.241, 20.409], [10.341, 9.507, 21.82], [12.227, 8.278, 17.817], [8.434, 10.699, 20.324], [8.432, 12.869, 21.922], [10.522, 11.779, 17.742], [6.553, 13.953, 20.327], [6.616, 16.137, 21.916], [8.34, 15.218, 17.742], [-3.351, 8.843, 15.724], [-3.013, 6.261, 16.727], [-0.928, 7.874, 16.148], [1.216, 9.4, 15.77], [-0.608, 5.266, 15.722], [1.524, 6.779, 16.118], [3.601, 8.356, 15.77], [-0.296, 2.632, 15.777], [1.798, 4.166, 15.806], [3.931, 5.726, 15.769], [5.999, 7.262, 16.14], [-0.006, 0.021, 16.112], [2.118, 1.564, 15.802], [4.213, 3.142, 15.807], [6.368, 4.676, 15.724], [4.496, 0.515, 15.773], [6.613, 2.075, 16.113], [8.786, 3.652, 16.137], [9.037, 1.028, 15.772], [1.506, 0.174, 13.605], [-3.917, 7.48, 13.605], [-1.808, 9.045, 13.605], [6.026, 0.696, 13.605], [-1.506, 6.436, 13.605], [0.603, 8.001, 13.605], [2.712, 9.567, 13.605], [-1.205, 3.827, 13.605], [0.904, 5.392, 13.605], [3.013, 6.958, 13.605], [5.122, 8.523, 13.605], [10.545, 1.218, 13.605], [1.205, 2.783, 13.605], [3.314, 4.349, 13.605], [5.423, 5.914, 13.605], [3.615, 1.739, 13.605], [5.724, 3.305, 13.605], [7.833, 4.87, 13.605], [8.134, 2.261, 13.605], [0.603, 1.392, 11.38], [-4.82, 8.697, 11.38], [3.013, 0.348, 11.38], [5.122, 1.913, 11.38], [-2.41, 7.654, 11.38], [-0.301, 9.219, 11.38], [7.532, 0.87, 11.38], [-2.109, 5.044, 11.38], [0.0, 6.61, 11.38], [2.109, 8.175, 11.38], [4.218, 9.741, 11.38], [9.641, 2.435, 11.38], [0.301, 4.001, 11.38], [2.41, 5.566, 11.38], [4.519, 7.132, 11.38], [2.712, 2.957, 11.38], [4.82, 4.522, 11.38], [6.929, 6.088, 11.38], [7.231, 3.479, 11.38], [-0.301, 2.609, 9.181], [0.0, 0.0, 9.181], [2.109, 1.566, 9.181], [4.218, 3.131, 9.181], [-3.314, 8.871, 9.181], [4.519, 0.522, 9.181], [6.628, 2.087, 9.181], [-3.013, 6.262, 9.181], [-0.904, 7.827, 9.181], [1.205, 9.393, 9.181], [9.038, 1.044, 9.181], [8.737, 3.653, 9.181], [-0.603, 5.218, 9.181], [1.506, 6.784, 9.181], [3.615, 8.349, 9.181], [1.808, 4.175, 9.181], [3.917, 5.74, 9.181], [6.026, 7.306, 9.181], [6.327, 4.696, 9.181], [-1.205, 3.827, 7.0], [10.545, 1.218, 7.0], [1.205, 2.783, 7.0], [3.314, 4.349, 7.0], [1.506, 0.174, 7.0], [3.615, 1.739, 7.0], [5.724, 3.305, 7.0], [-3.917, 7.48, 7.0], [-1.808, 9.045, 7.0], [6.026, 0.696, 7.0], [8.134, 2.261, 7.0], [7.833, 4.87, 7.0], [-1.506, 6.436, 7.0], [0.603, 8.001, 7.0], [2.712, 9.567, 7.0], [0.904, 5.392, 7.0], [3.013, 6.958, 7.0], [5.122, 8.523, 7.0], [5.423, 5.914, 7.0]]}, "structure_after_dft": {"cell_A": [[11.449, 0.0, 0.0], [-5.724, 9.915, 0.0], [0.0, 0.0, 29.007]], "symbols": ["Sn", "Se", "Se", "Sn", "Se", "Se", "Sn", "Se", "Se", "Sn", "Se", "Se", "Sn", "Se", "Se", "Sn", "Se", "Se", "Sn", "Se", "Se", "Sn", "Se", "Se", "Sn", "Se", "Se", "Rh", "Rh", "Rh", "Rh", "Rh", "Rh", "Rh", "Rh", "Rh", "Rh", "Rh", "Rh", "Rh", "Rh", "Rh", "Rh", "Rh", "Rh", "Rh", "Rh", "Rh", "Rh", "Rh", "Rh", "Rh", "Rh", "Rh", "Rh", "Rh", "Rh", "Rh", "Rh", "Rh", "Rh", "Rh", "Rh", "Rh", "Rh", "Rh", "Rh", "Rh", "Rh", "Rh", "Rh", "Rh", "Rh", "Rh", "Rh", "Rh", "Rh", "Rh", "Rh", "Rh", "Rh", "Rh", "Rh", "Rh", "Rh", "Rh", "Rh", "Rh", "Rh", "Rh", "Rh", "Rh", "Rh", "Rh", "Rh", "Rh", "Rh", "Rh", "Rh", "Rh", "Rh", "Rh", "Rh", "Rh", "Rh", "Rh", "Rh", "Rh", "Rh", "Rh", "Rh", "Rh", "Rh", "Rh", "Rh", "Rh", "Rh", "Rh", "Rh", "Rh", "Rh", "Rh"], "positions_A": [[2.751, 7.42, 20.476], [2.712, 9.566, 22.12], [4.824, 8.56, 17.746], [0.835, 10.608, 20.477], [0.702, 12.804, 22.038], [2.528, 11.9, 17.747], [-1.105, 13.968, 20.391], [-1.026, 16.194, 21.939], [0.708, 15.58, 17.818], [6.639, 7.472, 20.507], [6.521, 9.688, 22.035], [8.919, 8.294, 17.819], [4.552, 10.672, 20.476], [4.566, 12.93, 21.938], [6.448, 11.575, 17.685], [2.562, 14.014, 20.508], [2.713, 16.177, 22.12], [4.23, 14.74, 17.818], [10.383, 7.213, 20.505], [10.321, 9.49, 21.937], [12.232, 8.242, 17.748], [8.434, 10.673, 20.389], [8.436, 12.871, 21.953], [10.552, 11.797, 17.686], [6.534, 13.973, 20.389], [6.637, 16.122, 22.034], [8.308, 15.242, 17.686], [-3.345, 8.858, 15.693], [-3.013, 6.262, 16.629], [-0.909, 7.875, 16.057], [1.23, 9.398, 15.724], [-0.598, 5.253, 15.693], [1.523, 6.766, 16.022], [3.599, 8.369, 15.724], [-0.285, 2.646, 15.746], [1.818, 4.16, 15.767], [3.94, 5.708, 15.745], [5.987, 7.277, 16.055], [0.008, 0.023, 16.021], [2.117, 1.582, 15.767], [4.2, 3.13, 15.768], [6.354, 4.676, 15.693], [4.48, 0.518, 15.745], [6.604, 2.083, 16.021], [8.781, 3.634, 16.055], [9.03, 1.02, 15.724], [1.506, 0.174, 13.581], [-3.917, 7.48, 13.581], [-1.808, 9.045, 13.581], [6.026, 0.696, 13.581], [-1.506, 6.436, 13.581], [0.603, 8.001, 13.581], [2.712, 9.567, 13.581], [-1.205, 3.827, 13.581], [0.904, 5.392, 13.581], [3.013, 6.958, 13.581], [5.122, 8.523, 13.581], [10.545, 1.218, 13.581], [1.205, 2.783, 13.581], [3.314, 4.349, 13.581], [5.423, 5.914, 13.581], [3.615, 1.739, 13.581], [5.724, 3.305, 13.581], [7.833, 4.87, 13.581], [8.134, 2.261, 13.581], [0.603, 1.392, 11.371], [-4.82, 8.697, 11.371], [3.013, 0.348, 11.371], [5.122, 1.913, 11.371], [-2.41, 7.654, 11.371], [-0.301, 9.219, 11.371], [7.532, 0.87, 11.371], [-2.109, 5.044, 11.371], [0.0, 6.61, 11.371], [2.109, 8.175, 11.371], [4.218, 9.741, 11.371], [9.641, 2.435, 11.371], [0.301, 4.001, 11.371], [2.41, 5.566, 11.371], [4.519, 7.132, 11.371], [2.712, 2.957, 11.371], [4.82, 4.522, 11.371], [6.929, 6.088, 11.371], [7.231, 3.479, 11.371], [-0.301, 2.609, 9.181], [0.0, 0.0, 9.181], [2.109, 1.566, 9.181], [4.218, 3.131, 9.181], [-3.314, 8.871, 9.181], [4.519, 0.522, 9.181], [6.628, 2.087, 9.181], [-3.013, 6.262, 9.181], [-0.904, 7.827, 9.181], [1.205, 9.393, 9.181], [9.038, 1.044, 9.181], [8.737, 3.653, 9.181], [-0.603, 5.218, 9.181], [1.506, 6.784, 9.181], [3.615, 8.349, 9.181], [1.808, 4.175, 9.181], [3.917, 5.74, 9.181], [6.026, 7.306, 9.181], [6.327, 4.696, 9.181], [-1.205, 3.827, 7.005], [10.545, 1.218, 7.005], [1.205, 2.783, 7.005], [3.314, 4.349, 7.005], [1.506, 0.174, 7.005], [3.615, 1.739, 7.005], [5.724, 3.305, 7.005], [-3.917, 7.48, 7.005], [-1.808, 9.045, 7.005], [6.026, 0.696, 7.005], [8.134, 2.261, 7.005], [7.833, 4.87, 7.005], [-1.506, 6.436, 7.005], [0.603, 8.001, 7.005], [2.712, 9.567, 7.005], [0.904, 5.392, 7.005], [3.013, 6.958, 7.005], [5.122, 8.523, 7.005], [5.423, 5.914, 7.005]]}}], "notes_on_the_results": {"notes": ["in the first cell, the contact's top atoms have rearranged, by up to 0.80 Å over the learned potential's relaxation and DFT's, while the slab's underside was held flat, so the barriers and the step in the vacuum level include any change that this makes in the contact", "in the second cell, the contact's top atoms have rearranged, by up to 0.75 Å over the learned potential's relaxation and DFT's, while the slab's underside was held flat, so the barriers and the step in the vacuum level include any change that this makes in the contact", "in the slab's own method the sheet's conduction edge lies at −0.11 eV from the Fermi level, so with 0.1 eV of smearing electrons enter that band and hold the Fermi level there; the electron barrier uses HSE06's edge with its spin–orbit shift, which lies at +0.19 eV from that one", "a bond in the sheet has changed by over 10%, so the barriers only say where the free sheet's edges would lie"]}, "run_times": ["starting structure from the learned potential PET-MAD, 2 runs (103 to 122 atoms): 147 to 189 s each on 16 vCPUs (AMD EPYC).", "r²SCAN+rVV10 relaxation in our DFT code, 2 runs (103 to 122 atoms): 282 to 460 s each on 60 vCPUs (AMD EPYC).", "r²SCAN+rVV10 single point in our DFT code, 2 runs (103 to 122 atoms): 203 to 296 s each on 60 vCPUs (AMD EPYC).", "r²SCAN+rVV10 single points on the whole and its two parts in our DFT code, 2 runs (103 to 122 atoms): 185 to 349 s each on 60 vCPUs (AMD EPYC)."]}